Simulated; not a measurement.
{"formula": "Hf6FeCo5", "space_group": "Immm", "property": "orbital make-up of the electronic states", "method": {"name": "r²SCAN, with Löwdin's projections of the states", "program": "our DFT code", "known_error": "In our tests on 61 crystals, our DFT code and VASP agreed within 0.05 eV on a centre and 1 point on a share nine times in ten, but another choice of orbitals often changes a share by 10 to 60% of itself, and typically moves a centre by 0.1 eV, or by 0.3 for an early metal's d and 0.7 for a metal's p."}, "notes": ["Our DFT code projects the states on free atoms' orbitals, made orthogonal by Löwdin's method, and our own script averages over energy, so counts and shares are approximate.", "A shell's centre is the mean energy of the middle 80% of its filled states, over all its element's atoms, and its marks are the means around their 10% and 90% points. Its count includes its share of the bonds, so a formally empty shell has one too.", "Energies are from the Fermi level, and states are counted down to −12 eV, or −17 for Hf 5d. A shell may have gaps between its marks, so its centre is a mean and needn't be a level. Weight in a distant band can pull a mark far out, and the centre too.", "Densities of states are of both spins, and are converged to about 5%, except beside narrow peaks and in dips. Those at the Fermi level are averaged over about 0.1 eV, so beside a steep edge they take in its tail.", "The rest of the states lies in shells that aren't named, such as most elements' outer s, or in no orbital, as between the atoms. Most metals' empty p shells aren't projected on, so their neighbours' counts and shares take in part of that weight.", "These states are calculated without spin–orbit coupling, which would split Hf 5d.", "The remaining notes are on the crystal's structure and ground state.", "r²SCAN puts the magnetic metals Cr, Fe and Co too low in energy beside many of their compounds, so one that has been made can seem unstable, most of all where that element is among its competing phases.", "r²SCAN can give a metal moments that are too large, or that the real one lacks, and can choose the wrong order."], "values": {"filled_shells": {"Hf 5d": {"electrons_per_atom": 3.2, "centre_eV": -2.54, "lower_mark_eV": -4.4, "upper_mark_eV": -0.8}, "Fe 3d": {"electrons_per_atom": 6.9, "centre_eV": -1.66, "lower_mark_eV": -3.2, "upper_mark_eV": -0.8}, "Co 3d": {"electrons_per_atom": 7.8, "centre_eV": -2.42, "lower_mark_eV": -3.8, "upper_mark_eV": -1.3}}, "states_at_the_fermi_level_per_eV_per_atom": 0.39, "mean_states_per_eV_per_atom_in_ranges_from_the_fermi_level": {"−1.5 to 0 eV": 0.86, "−0.3 to 0 eV": 0.41, "0 to 0.3 eV": 0.39, "0 to 1.5 eV": 0.74}, "shares_at_the_fermi_level_percent": {"Hf 5d": 53, "Co 3d": 17, "Fe 3d": 6, "the rest": 24}, "states_at_the_fermi_level_per_eV_per_atom_of_its_element": {"Hf 5d": 0.41, "Fe 3d": 0.29, "Co 3d": 0.16}}, "structure": {"cell": {"a": 4.477, "b": 6.329, "c": 13.432}, "sites": [["Hf", "4g", 0, 0.2479, 0], ["Hf", "8l", 0, 0.2512, 0.3344], ["Fe", "2b", 0, 0.5, 0.5], ["Co", "2c", 0.5, 0.5, 0], ["Co", "4i", 0, 0, 0.1671], ["Co", "4j", 0.5, 0, 0.3337]], "relaxed_in": "r²SCAN", "starting_structure": "a calculated one from the Alexandria database"}, "ground_state": {"method": "r²SCAN", "program": "our DFT code", "energy_above_hull_meV_per_atom": 3, "magnetic_order": "ferromagnetic"}, "notes_on_the_results": {"notes": ["Within 1.5 eV of the Fermi level the density of states, per eV and atom and averaged over about 0.1 eV, is highest (1.98) at the lower end of that range. Within 1.5 eV of the Fermi level it is lowest (0.39) at +0.20 eV."]}, "run_times": {"this_property": ["Our DFT code, r²SCAN single point with density of states (12 atoms, 9×9×9 k-mesh, 16×16×16 k-mesh for the density of states, spin-polarised): 8.4 min on 16 vCPUs (Intel Xeon)."]}}